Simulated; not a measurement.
{"material": "monolayer PtS₂ on Mo(100)", "family": "contacts to monolayer semiconductors", "design": {"channel": "PtS2", "contact": "Mo", "face": "(100)"}, "system": "monolayer PtS₂ on Mo(100)", "channel": "PtS₂", "contact": "Mo", "contact_structure": "bcc", "contact_face": "(100)", "method": "One unstrained sheet on a slab of the contact, relaxed in r²SCAN+rVV10 by our DFT code, with 0.1 eV of Gaussian smearing, from a structure that the learned potential PET-MAD had chosen and relaxed. The free sheet's HSE06 band edges, with spin–orbit shifts from r²SCAN in VASP, are placed by the electrostatic potential at the sheet's innermost atoms. The values are the cells' weighted mean.", "check_against_measurements": {"summary": "Against published spectra of 18 monolayers on clean conductors (such as those of Bruix et al.), hole barriers were 0.20 eV off (root mean square, and 0.64 at worst), and the change from one channel to another 0.13 eV off, while three monolayer transistors' electron barriers (Xing et al. and Liu et al.) were 0.16 to 0.63 eV under the calculated ones. The change from one contact to another is much less sure: in those spectra it was 0.23 eV off, no better than predicting no change (0.20), and in devices, mostly of thicker flakes that were calculated as one sheet, it was 0.34 eV off against 0.42, a gain that rests on one laboratory's series, with only 5 of 14 large calculated changes measured at half their size or more. One more measured contact gave no result, as its relaxation didn't settle. A later comparison, with one spectrum each of MoSSe, WSSe, PtTe₂, phosphorene, arsenene and PbI₂ (such as that of Sakano et al.), was worse: their hole barriers were 0.38 eV off (0.73 for phosphorene), and a change of channel 0.41 eV, against 0.73 for predicting none. Beyond those, only the dichalcogenides of Mo and W, PtSe₂, InSe and GaSe were compared. The other properties, the metallic compounds and most of the other contacts weren't.", "properties": {"electron barrier": {"bar": "missed, with an error of 0.23 eV in a change of contact in spectra, against 0.20 for predicting no change, though it met the bar in devices and, over all the spectra, for a change of channel", "least_change_taken_as_resolved": "0.45 eV"}, "hole barrier": {"bar": "missed, with an error of 0.23 eV in a change of contact in spectra, against 0.20 for predicting no change, though it met the bar in devices and, over all the spectra, for a change of channel", "least_change_taken_as_resolved": "0.45 eV"}}, "failed": {"a barrier's change between two contacts, against spectra": "an error in a change of 0.23 eV, against a bar of 0.40 and 0.20 for predicting no change, though it beat that against devices"}}, "limits": "This is an ideal, clean and static contact to an undoped sheet, unlike a metal that is evaporated straight onto one. The free sheet's edges are moved rigidly, which leaves out the contact's screening of the gap and the mixing of their states. Barriers read from transistors can be far lower. Only pure Fe, Co and Ni have spin, and no charge density wave is looked for, though a contact's free top layer can relax into one. The sheet can shift one thin slab's work function by up to about 0.3 eV.", "caution": "Some of these results are doubtful; see the notes after them.", "definitions": "The electron barrier is the sheet's conduction edge less the Fermi level, and the hole barrier the Fermi level less its valence edge. The spacing is between the two facing planes of atoms. The work of separation parts the two without letting either relax.", "free_sheet": {"structure": "1T", "lattice_A": [3.523, 3.523], "ionisation_energy_eV": 6.964, "electron_affinity_eV": 4.313}, "values": {"electron_barrier_eV": 1.575, "hole_barrier_eV": 1.076, "work_function_of_slab_underside_eV": 3.916, "vacuum_level_change_on_adding_sheet_eV": 1.634, "rigid_work_of_separation_J_per_m2": 3.944, "spacing_between_outer_planes_A": 1.883}, "cells": [{"contact_thickness": "6 planes", "contact_strains": [0.0274, -0.0294], "area_A2": 118.25, "weight": 0.5, "values": {"electron_barrier_eV": 1.56, "hole_barrier_eV": 1.09, "work_function_of_slab_underside_eV": 3.883, "vacuum_level_change_on_adding_sheet_eV": 1.749, "rigid_work_of_separation_J_per_m2": 3.618, "spacing_between_outer_planes_A": 1.915}, "largest_force_eV_per_A": 0.04, "structure_from_learned_potential": {"cell_A": [[-1.762, 9.154, 0.0], [-12.331, -3.051, 0.0], [0.0, 0.0, 26.646]], "symbols": ["Pt", "S", "S", "Pt", "S", "S", "Pt", "S", "S", "Pt", "S", "S", "Pt", "S", "S", "Pt", "S", "S", "Pt", "S", "S", "Pt", "S", "S", "Pt", "S", "S", "Pt", "S", "S", "Pt", "S", "S", "Mo", "Mo", "Mo", "Mo", "Mo", "Mo", "Mo", "Mo", "Mo", "Mo", "Mo", "Mo", "Mo", "Mo", "Mo", "Mo", "Mo", "Mo", "Mo", "Mo", "Mo", "Mo", "Mo", "Mo", "Mo", "Mo", "Mo", "Mo", "Mo", "Mo", "Mo", "Mo", "Mo", "Mo", "Mo", "Mo", "Mo", "Mo", "Mo", "Mo", "Mo", "Mo", "Mo", "Mo", "Mo", "Mo", "Mo", "Mo", "Mo", "Mo", "Mo", "Mo", "Mo", "Mo", "Mo", "Mo", "Mo", "Mo", "Mo", "Mo", "Mo", "Mo", "Mo", "Mo", "Mo", "Mo", "Mo", "Mo", "Mo", "Mo", "Mo", "Mo"], "positions_A": [[-15.205, 4.65, 18.215], [-15.158, 6.665, 19.547], [-13.527, 5.736, 16.958], [-16.907, 7.705, 18.289], [-16.699, 9.622, 19.646], [-15.181, 8.741, 16.953], [-11.763, 4.66, 18.125], [-11.592, 6.722, 19.386], [-10.229, 5.578, 16.595], [-13.441, 7.719, 18.22], [-13.398, 9.774, 19.395], [-11.74, 8.566, 16.695], [-15.189, 10.753, 18.203], [-15.224, 12.769, 19.476], [-13.567, 11.952, 16.649], [-8.286, 4.594, 17.5], [-8.112, 6.49, 18.957], [-6.142, 6.468, 15.79], [-9.912, 7.702, 17.976], [-9.913, 9.9, 19.0], [-8.155, 8.705, 16.737], [-11.76, 10.741, 17.828], [-11.774, 12.671, 19.216], [-10.31, 11.887, 15.862], [-4.577, 4.641, 17.786], [-4.711, 6.524, 19.186], [-2.719, 5.774, 16.781], [-6.353, 7.718, 18.016], [-6.173, 9.556, 19.59], [-4.548, 8.813, 16.974], [-8.124, 10.781, 17.773], [-8.273, 12.898, 18.706], [-6.212, 11.696, 16.848], [-10.434, 3.81, 14.72], [-7.37, 4.652, 14.822], [-4.232, 5.326, 14.834], [-1.172, 6.005, 14.776], [-9.872, 0.802, 14.744], [-6.784, 1.532, 14.826], [-3.698, 2.263, 14.635], [-0.644, 2.974, 14.658], [-9.249, -2.235, 14.716], [-6.13, -1.448, 14.602], [-3.086, -0.799, 14.666], [0.041, -0.05, 14.663], [-9.152, 5.742, 13.222], [-6.061, 6.447, 13.149], [-3.002, 7.237, 13.254], [-12.269, 4.971, 13.221], [-8.573, 2.682, 13.21], [-5.518, 3.412, 13.295], [-2.419, 4.185, 13.234], [-11.677, 1.896, 13.209], [-8.042, -0.345, 13.228], [-4.903, 0.381, 13.195], [-1.818, 1.137, 13.189], [-11.101, -1.146, 13.209], [-6.166, -1.526, 11.566], [-3.083, -0.763, 11.566], [-12.332, -3.051, 11.566], [-9.249, -2.288, 11.566], [-7.34, 4.577, 11.566], [-4.257, 5.34, 11.566], [-13.506, 3.051, 11.566], [-10.423, 3.814, 11.566], [-6.753, 1.526, 11.566], [-3.67, 2.288, 11.566], [-12.919, 0.0, 11.566], [-9.836, 0.763, 11.566], [-4.918, 0.381, 10.055], [-1.835, 1.144, 10.055], [-11.084, -1.144, 10.055], [-8.001, -0.381, 10.055], [-6.092, 6.484, 10.055], [-3.01, 7.247, 10.055], [-12.258, 4.958, 10.055], [-9.175, 5.721, 10.055], [-5.505, 3.433, 10.055], [-2.422, 4.196, 10.055], [-11.671, 1.907, 10.055], [-8.588, 2.67, 10.055], [-3.67, 2.288, 8.363], [-0.587, 3.051, 8.363], [-9.836, 0.763, 8.363], [-6.753, 1.526, 8.363], [-3.083, -0.763, 8.363], [0.0, 0.0, 8.363], [-9.249, -2.288, 8.363], [-6.166, -1.526, 8.363], [-4.257, 5.34, 8.363], [-1.174, 6.102, 8.363], [-10.423, 3.814, 8.363], [-7.34, 4.577, 8.363], [-2.422, 4.196, 7.0], [-11.671, 1.907, 7.0], [-8.588, 2.67, 7.0], [-5.505, 3.433, 7.0], [-1.835, 1.144, 7.0], [-11.084, -1.144, 7.0], [-8.001, -0.381, 7.0], [-4.918, 0.381, 7.0], [-3.01, 7.247, 7.0], [-12.258, 4.958, 7.0], [-9.175, 5.721, 7.0], [-6.092, 6.484, 7.0]]}, "structure_after_dft": {"cell_A": [[-1.762, 9.154, 0.0], [-12.331, -3.051, 0.0], [0.0, 0.0, 26.646]], "symbols": ["Pt", "S", "S", "Pt", "S", "S", "Pt", "S", "S", "Pt", "S", "S", "Pt", "S", "S", "Pt", "S", "S", "Pt", "S", "S", "Pt", "S", "S", "Pt", "S", "S", "Pt", "S", "S", "Pt", "S", "S", "Mo", "Mo", "Mo", "Mo", "Mo", "Mo", "Mo", "Mo", "Mo", "Mo", "Mo", "Mo", "Mo", "Mo", "Mo", "Mo", "Mo", "Mo", "Mo", "Mo", "Mo", "Mo", "Mo", "Mo", "Mo", "Mo", "Mo", "Mo", "Mo", "Mo", "Mo", "Mo", "Mo", "Mo", "Mo", "Mo", "Mo", "Mo", "Mo", "Mo", "Mo", "Mo", "Mo", "Mo", "Mo", "Mo", "Mo", "Mo", "Mo", "Mo", "Mo", "Mo", "Mo", "Mo", "Mo", "Mo", "Mo", "Mo", "Mo", "Mo", "Mo", "Mo", "Mo", "Mo", "Mo", "Mo", "Mo", "Mo", "Mo", "Mo", "Mo", "Mo"], "positions_A": [[-15.186, 4.656, 18.204], [-15.118, 6.695, 19.515], [-13.518, 5.727, 16.937], [-16.857, 7.71, 18.228], [-16.679, 9.695, 19.524], [-15.106, 8.732, 16.914], [-11.726, 4.679, 18.093], [-11.541, 6.742, 19.317], [-10.183, 5.508, 16.533], [-13.388, 7.723, 18.18], [-13.3, 9.835, 19.261], [-11.714, 8.457, 16.563], [-15.144, 10.774, 18.079], [-15.179, 12.768, 19.412], [-13.514, 11.992, 16.608], [-8.216, 4.632, 17.484], [-8.102, 6.502, 18.955], [-6.162, 6.47, 15.852], [-9.873, 7.724, 17.903], [-9.91, 9.908, 18.888], [-8.084, 8.701, 16.724], [-11.708, 10.831, 17.723], [-11.726, 12.713, 19.188], [-10.296, 11.89, 15.922], [-4.506, 4.638, 17.839], [-4.67, 6.531, 19.209], [-2.737, 5.803, 16.73], [-6.324, 7.726, 18.043], [-6.136, 9.581, 19.556], [-4.529, 8.789, 16.955], [-8.087, 10.788, 17.72], [-8.235, 12.897, 18.696], [-6.163, 11.71, 16.845], [-10.44, 3.811, 14.652], [-7.358, 4.664, 14.784], [-4.282, 5.352, 14.82], [-1.156, 6.04, 14.721], [-9.852, 0.81, 14.711], [-6.818, 1.525, 14.756], [-3.699, 2.262, 14.599], [-0.629, 2.972, 14.608], [-9.224, -2.215, 14.717], [-6.103, -1.481, 14.578], [-3.096, -0.808, 14.623], [0.048, -0.042, 14.634], [-9.13, 5.748, 13.216], [-6.054, 6.471, 13.16], [-2.992, 7.236, 13.248], [-12.282, 4.963, 13.207], [-8.591, 2.685, 13.199], [-5.517, 3.416, 13.264], [-2.432, 4.171, 13.231], [-11.697, 1.868, 13.212], [-8.025, -0.336, 13.213], [-4.896, 0.39, 13.192], [-1.824, 1.136, 13.2], [-11.107, -1.168, 13.22], [-6.166, -1.526, 11.58], [-3.083, -0.763, 11.58], [-12.332, -3.051, 11.58], [-9.249, -2.288, 11.58], [-7.34, 4.577, 11.58], [-4.257, 5.34, 11.58], [-13.506, 3.051, 11.58], [-10.423, 3.814, 11.58], [-6.753, 1.526, 11.58], [-3.67, 2.288, 11.58], [-12.919, 0.0, 11.58], [-9.836, 0.763, 11.58], [-4.918, 0.381, 10.075], [-1.835, 1.144, 10.075], [-11.084, -1.144, 10.075], [-8.001, -0.381, 10.075], [-6.092, 6.484, 10.075], [-3.01, 7.247, 10.075], [-12.258, 4.958, 10.075], [-9.175, 5.721, 10.075], [-5.505, 3.433, 10.075], [-2.422, 4.196, 10.075], [-11.671, 1.907, 10.075], [-8.588, 2.67, 10.075], [-3.67, 2.288, 8.42], [-0.587, 3.051, 8.42], [-9.836, 0.763, 8.42], [-6.753, 1.526, 8.42], [-3.083, -0.763, 8.42], [0.0, 0.0, 8.42], [-9.249, -2.288, 8.42], [-6.166, -1.526, 8.42], [-4.257, 5.34, 8.42], [-1.174, 6.102, 8.42], [-10.423, 3.814, 8.42], [-7.34, 4.577, 8.42], [-2.422, 4.196, 7.044], [-11.671, 1.907, 7.044], [-8.588, 2.67, 7.044], [-5.505, 3.433, 7.044], [-1.835, 1.144, 7.044], [-11.084, -1.144, 7.044], [-8.001, -0.381, 7.044], [-4.918, 0.381, 7.044], [-3.01, 7.247, 7.044], [-12.258, 4.958, 7.044], [-9.175, 5.721, 7.044], [-6.092, 6.484, 7.044]]}}, {"contact_thickness": "7 planes", "contact_strains": [0.0274, -0.0294], "area_A2": 118.25, "weight": 0.5, "values": {"electron_barrier_eV": 1.589, "hole_barrier_eV": 1.061, "work_function_of_slab_underside_eV": 3.949, "vacuum_level_change_on_adding_sheet_eV": 1.519, "rigid_work_of_separation_J_per_m2": 4.269, "spacing_between_outer_planes_A": 1.851}, "largest_force_eV_per_A": 0.032, "structure_from_learned_potential": {"cell_A": [[-1.762, 9.154, 0.0], [-12.331, -3.051, 0.0], [0.0, 0.0, 28.245]], "symbols": ["Pt", "S", "S", "Pt", "S", "S", "Pt", "S", "S", "Pt", "S", "S", "Pt", "S", "S", "Pt", "S", "S", "Pt", "S", "S", "Pt", "S", "S", "Pt", "S", "S", "Pt", "S", "S", "Pt", "S", "S", "Mo", "Mo", "Mo", "Mo", "Mo", "Mo", "Mo", "Mo", "Mo", "Mo", "Mo", "Mo", "Mo", "Mo", "Mo", "Mo", "Mo", "Mo", "Mo", "Mo", "Mo", "Mo", "Mo", "Mo", "Mo", "Mo", "Mo", "Mo", "Mo", "Mo", "Mo", "Mo", "Mo", "Mo", "Mo", "Mo", "Mo", "Mo", "Mo", "Mo", "Mo", "Mo", "Mo", "Mo", "Mo", "Mo", "Mo", "Mo", "Mo", "Mo", "Mo", "Mo", "Mo", "Mo", "Mo", "Mo", "Mo", "Mo", "Mo", "Mo", "Mo", "Mo", "Mo", "Mo", "Mo", "Mo", "Mo", "Mo", "Mo", "Mo", "Mo", "Mo", "Mo", "Mo", "Mo", "Mo", "Mo", "Mo", "Mo", "Mo", "Mo", "Mo", "Mo", "Mo"], "positions_A": [[-13.572, 6.598, 19.283], [-13.684, 8.682, 20.321], [-11.572, 7.435, 18.47], [-15.278, 9.972, 19.2], [-15.262, 11.728, 21.042], [-13.54, 10.983, 17.433], [-9.914, 6.438, 19.858], [-9.65, 8.331, 21.245], [-8.177, 7.452, 18.538], [-11.723, 9.523, 19.464], [-11.826, 11.4, 20.899], [-9.916, 10.574, 18.399], [-13.502, 12.614, 19.806], [-13.241, 14.496, 21.216], [-11.73, 13.566, 18.557], [-6.403, 6.423, 19.76], [-6.291, 8.565, 20.821], [-4.644, 6.919, 18.167], [-8.217, 9.482, 19.769], [-8.226, 11.51, 21.05], [-6.757, 10.713, 18.22], [-10.007, 12.531, 19.822], [-9.922, 14.58, 21.114], [-8.358, 13.582, 18.541], [-2.865, 6.531, 19.741], [-3.065, 8.808, 20.425], [-1.152, 7.465, 18.38], [-4.839, 9.675, 19.235], [-4.51, 11.733, 20.519], [-3.561, 10.262, 17.346], [-6.494, 12.601, 19.624], [-6.336, 14.589, 20.956], [-4.944, 13.253, 17.878], [-10.4, 3.81, 16.301], [-7.268, 4.563, 16.263], [-4.259, 5.458, 16.276], [-1.116, 6.193, 16.284], [-9.796, 0.8, 16.494], [-6.73, 1.495, 16.37], [-3.639, 2.328, 16.255], [-0.682, 3.068, 16.48], [-9.252, -2.25, 16.241], [-6.188, -1.55, 16.215], [-3.08, -0.706, 16.368], [0.051, 0.0, 16.385], [-9.17, 5.707, 14.776], [-6.13, 6.486, 14.754], [-3.026, 7.278, 14.795], [-12.242, 4.948, 14.785], [-8.587, 2.661, 14.844], [-5.518, 3.442, 14.772], [-2.378, 4.219, 14.783], [-11.637, 1.873, 14.783], [-8.01, -0.383, 14.82], [-4.934, 0.358, 14.77], [-1.813, 1.147, 14.721], [-11.089, -1.158, 14.877], [-6.166, -1.526, 13.18], [-3.083, -0.763, 13.18], [-12.332, -3.051, 13.18], [-9.249, -2.288, 13.18], [-7.34, 4.577, 13.18], [-4.257, 5.34, 13.18], [-13.506, 3.051, 13.18], [-10.423, 3.814, 13.18], [-6.753, 1.526, 13.18], [-3.67, 2.288, 13.18], [-12.919, 0.0, 13.18], [-9.836, 0.763, 13.18], [-4.918, 0.381, 11.599], [-1.835, 1.144, 11.599], [-11.084, -1.144, 11.599], [-8.001, -0.381, 11.599], [-6.092, 6.484, 11.599], [-3.01, 7.247, 11.599], [-12.258, 4.958, 11.599], [-9.175, 5.721, 11.599], [-5.505, 3.433, 11.599], [-2.422, 4.196, 11.599], [-11.671, 1.907, 11.599], [-8.588, 2.67, 11.599], [-3.67, 2.288, 10.038], [-0.587, 3.051, 10.038], [-9.836, 0.763, 10.038], [-6.753, 1.526, 10.038], [-3.083, -0.763, 10.038], [0.0, 0.0, 10.038], [-9.249, -2.288, 10.038], [-6.166, -1.526, 10.038], [-4.257, 5.34, 10.038], [-1.174, 6.102, 10.038], [-10.423, 3.814, 10.038], [-7.34, 4.577, 10.038], [-2.422, 4.196, 8.371], [-11.671, 1.907, 8.371], [-8.588, 2.67, 8.371], [-5.505, 3.433, 8.371], [-1.835, 1.144, 8.371], [-11.084, -1.144, 8.371], [-8.001, -0.381, 8.371], [-4.918, 0.381, 8.371], [-3.01, 7.247, 8.371], [-12.258, 4.958, 8.371], [-9.175, 5.721, 8.371], [-6.092, 6.484, 8.371], [-13.506, 3.051, 7.0], [-10.423, 3.814, 7.0], [-7.34, 4.577, 7.0], [-4.257, 5.34, 7.0], [-12.919, 0.0, 7.0], [-9.836, 0.763, 7.0], [-6.753, 1.526, 7.0], [-3.67, 2.288, 7.0], [-12.332, -3.051, 7.0], [-9.249, -2.288, 7.0], [-6.166, -1.526, 7.0], [-3.083, -0.763, 7.0]]}, "structure_after_dft": {"cell_A": [[-1.762, 9.154, 0.0], [-12.331, -3.051, 0.0], [0.0, 0.0, 28.245]], "symbols": ["Pt", "S", "S", "Pt", "S", "S", "Pt", "S", "S", "Pt", "S", "S", "Pt", "S", "S", "Pt", "S", "S", "Pt", "S", "S", "Pt", "S", "S", "Pt", "S", "S", "Pt", "S", "S", "Pt", "S", "S", "Mo", "Mo", "Mo", "Mo", "Mo", "Mo", "Mo", "Mo", "Mo", "Mo", "Mo", "Mo", "Mo", "Mo", "Mo", "Mo", "Mo", "Mo", "Mo", "Mo", "Mo", "Mo", "Mo", "Mo", "Mo", "Mo", "Mo", "Mo", "Mo", "Mo", "Mo", "Mo", "Mo", "Mo", "Mo", "Mo", "Mo", "Mo", "Mo", "Mo", "Mo", "Mo", "Mo", "Mo", "Mo", "Mo", "Mo", "Mo", "Mo", "Mo", "Mo", "Mo", "Mo", "Mo", "Mo", "Mo", "Mo", "Mo", "Mo", "Mo", "Mo", "Mo", "Mo", "Mo", "Mo", "Mo", "Mo", "Mo", "Mo", "Mo", "Mo", "Mo", "Mo", "Mo", "Mo", "Mo", "Mo", "Mo", "Mo", "Mo", "Mo", "Mo", "Mo", "Mo"], "positions_A": [[-13.694, 6.566, 19.336], [-13.808, 8.596, 20.521], [-11.84, 7.556, 18.34], [-15.427, 10.159, 20.254], [-15.543, 12.075, 21.406], [-13.481, 10.985, 17.175], [-10.141, 6.521, 19.66], [-10.062, 8.534, 20.919], [-8.305, 7.481, 18.465], [-11.927, 9.581, 19.588], [-11.989, 11.461, 20.996], [-10.101, 10.665, 18.32], [-13.751, 12.64, 20.032], [-13.618, 14.818, 21.042], [-12.025, 13.526, 18.592], [-6.597, 6.47, 19.732], [-6.467, 8.633, 20.738], [-4.774, 6.873, 18.169], [-8.383, 9.558, 19.614], [-8.405, 11.562, 20.97], [-6.818, 10.787, 18.22], [-10.224, 12.592, 19.815], [-10.195, 14.694, 21.036], [-8.543, 13.603, 18.534], [-3.076, 6.561, 19.852], [-3.236, 8.847, 20.477], [-1.345, 7.356, 18.416], [-4.932, 9.724, 19.23], [-4.778, 11.705, 20.708], [-3.561, 10.274, 17.374], [-6.654, 12.649, 19.635], [-6.584, 14.622, 20.987], [-5.022, 13.232, 17.914], [-10.455, 3.819, 16.257], [-7.294, 4.571, 16.209], [-4.257, 5.428, 16.274], [-1.201, 6.209, 16.269], [-9.711, 0.746, 16.4], [-6.771, 1.513, 16.351], [-3.636, 2.349, 16.238], [-0.653, 2.999, 16.279], [-9.307, -2.344, 16.232], [-6.183, -1.56, 16.164], [-3.081, -0.73, 16.352], [0.062, -0.017, 16.422], [-9.164, 5.709, 14.748], [-6.141, 6.474, 14.747], [-3.027, 7.281, 14.757], [-12.252, 4.95, 14.754], [-8.583, 2.666, 14.799], [-5.522, 3.44, 14.746], [-2.385, 4.22, 14.734], [-11.649, 1.89, 14.702], [-8.005, -0.392, 14.759], [-4.935, 0.355, 14.76], [-1.833, 1.145, 14.705], [-11.094, -1.166, 14.776], [-6.166, -1.526, 13.172], [-3.083, -0.763, 13.172], [-12.332, -3.051, 13.172], [-9.249, -2.288, 13.172], [-7.34, 4.577, 13.172], [-4.257, 5.34, 13.172], [-13.506, 3.051, 13.172], [-10.423, 3.814, 13.172], [-6.753, 1.526, 13.172], [-3.67, 2.288, 13.172], [-12.919, 0.0, 13.172], [-9.836, 0.763, 13.172], [-4.918, 0.381, 11.604], [-1.835, 1.144, 11.604], [-11.084, -1.144, 11.604], [-8.001, -0.381, 11.604], [-6.092, 6.484, 11.604], [-3.01, 7.247, 11.604], [-12.258, 4.958, 11.604], [-9.175, 5.721, 11.604], [-5.505, 3.433, 11.604], [-2.422, 4.196, 11.604], [-11.671, 1.907, 11.604], [-8.588, 2.67, 11.604], [-3.67, 2.288, 10.033], [-0.587, 3.051, 10.033], [-9.836, 0.763, 10.033], [-6.753, 1.526, 10.033], [-3.083, -0.763, 10.033], [0.0, 0.0, 10.033], [-9.249, -2.288, 10.033], [-6.166, -1.526, 10.033], [-4.257, 5.34, 10.033], [-1.174, 6.102, 10.033], [-10.423, 3.814, 10.033], [-7.34, 4.577, 10.033], [-2.422, 4.196, 8.419], [-11.671, 1.907, 8.419], [-8.588, 2.67, 8.419], [-5.505, 3.433, 8.419], [-1.835, 1.144, 8.419], [-11.084, -1.144, 8.419], [-8.001, -0.381, 8.419], [-4.918, 0.381, 8.419], [-3.01, 7.247, 8.419], [-12.258, 4.958, 8.419], [-9.175, 5.721, 8.419], [-6.092, 6.484, 8.419], [-13.506, 3.051, 7.026], [-10.423, 3.814, 7.026], [-7.34, 4.577, 7.026], [-4.257, 5.34, 7.026], [-12.919, 0.0, 7.026], [-9.836, 0.763, 7.026], [-6.753, 1.526, 7.026], [-3.67, 2.288, 7.026], [-12.332, -3.051, 7.026], [-9.249, -2.288, 7.026], [-6.166, -1.526, 7.026], [-3.083, -0.763, 7.026]]}}], "notes_on_the_results": {"notes": ["in the first cell, the atoms of the sheet's lowest plane lie from 1.17 to 2.27 Å over the contact's top plane, and the barriers are means over places that differ by up to 1.17 eV", "in the second cell, the atoms of the sheet's lowest plane lie from 0.89 to 2.31 Å over the contact's top plane, and the barriers are means over places that differ by up to 1.29 eV", "a bond in the sheet has changed by over 10%, so the barriers only say where the free sheet's edges would lie"]}, "run_times": ["starting structure from the learned potential PET-MAD, 2 runs (105 to 117 atoms): 134 to 146 s each on 16 vCPUs (AMD EPYC).", "r²SCAN+rVV10 relaxation in our DFT code, 3 runs (105 to 117 atoms): 484 to 3,093 s each on 60 vCPUs (AMD EPYC, Intel Xeon).", "r²SCAN+rVV10 single point in our DFT code, 2 runs (105 to 117 atoms): 185 to 293 s each on 60 vCPUs (AMD EPYC, Intel Xeon).", "r²SCAN+rVV10 single points on the whole and its two parts in our DFT code, 2 runs (105 to 117 atoms): 139 to 216 s each on 60 vCPUs (AMD EPYC)."]}